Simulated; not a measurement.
{"formula": "C6H10N20O6", "space_group": "P-1", "property": "Bader charges", "method": {"name": "r²SCAN+rVV10, with Bader's analysis of the density", "program": "our DFT code", "known_error": "In our tests on over 100 crystals, our DFT code's and VASP's mean charges of an element differed by 0.01 e in the median, and by about 0.3 e at most, in perchlorates, where our DFT code's match a calculation with all the electrons."}, "notes": ["Sites are numbered by element in the order of the structure's list, and are given only where an element's atoms differ by 0.05 e or more.", "A Bader charge is not an oxidation state: in a salt it's usually smaller, and in an alloy it also counts how the atoms share the space.", "Our own script averages the atoms' charges, and gives any maximum of the density on a bond between two like atoms of a non-metal or metalloid to those atoms."], "caution": "The crystal's structure or ground state is in some doubt; see the notes after the results.", "structure": {"cell": {"a": 6.608, "b": 8.267, "c": 8.414, "alpha": 86.25, "beta": 70.73, "gamma": 67.4}, "sites": [["C", "2i", 0.0372, 0.4145, 0.4604], ["C", "2i", 0.224, 0.6025, 0.0116], ["C", "2i", 0.2664, 0.1498, 0.3425], ["H", "2i", 0.0166, 0.8972, 0.6818], ["H", "2i", 0.4124, 0.3399, 0.562], ["H", "2i", 0.3939, 0.001, 0.7086], ["H", "2i", 0.4468, 0.9038, 0.2275], ["H", "2i", 0.4831, 0.6205, 0.6382], ["O", "2i", 0.0901, 0.0702, 0.7008], ["O", "2i", 0.2272, 0.3269, 0.0239], ["O", "2i", 0.4474, 0.3923, 0.795], ["N", "2i", 0.0481, 0.1879, 0.3492], ["N", "2i", 0.0497, 0.8201, 0.1752], ["N", "2i", 0.0601, 0.6591, 0.1625], ["N", "2i", 0.0969, 0.6484, 0.576], ["N", "2i", 0.202, 0.8602, 0.041], ["N", "2i", 0.264, 0.2943, 0.4122], ["N", "2i", 0.3026, 0.43, 0.9393], ["N", "2i", 0.3114, 0.719, 0.9366], ["N", "2i", 0.4522, 0.006, 0.283], ["N", "2i", 0.4594, 0.2957, 0.44]], "relaxed_in": "r²SCAN+rVV10", "starting_structure": "a measured one from the Crystallography Open Database"}, "values": {"mean_charges_e": {"C": 1.46, "H": 0.49, "O": -0.54, "N": -0.52}, "charges_of_unlike_sites_e": {"C1": 1.13, "C2": 1.46, "C3": 1.78, "H1": 0.56, "H2": 0.44, "H3": 0.53, "H4": 0.49, "H5": 0.45, "O1": -0.62, "O2": -0.46, "O3": -0.53, "N1": -0.88, "N2": 0.29, "N3": -0.61, "N4": -0.71, "N5": -0.08, "N6": -0.93, "N7": 0.31, "N8": -0.63, "N9": -1.32, "N10": -0.67}, "mean_basin_volumes_Å3": {"C": 5.3, "H": 2.8, "O": 15.2, "N": 12.3}}, "ground_state": {"method": "r²SCAN+rVV10", "program": "our DFT code", "energy_above_hull_meV_per_atom": 489, "magnetic_order": "none"}, "notes_on_the_results": {"notes": ["The remaining notes are on the crystal's structure and ground state.", "In our tests on crystals of molecules, so narrow a gap in r²SCAN+rVV10 was typically 25 to 40% narrower than HSE06's, which may itself be too narrow."]}, "run_times": {"this_property": ["Our DFT code, r²SCAN+rVV10 single point with Bader charges (42 atoms, 120 k-points): 30 s on 16 vCPUs (AMD EPYC)."]}}